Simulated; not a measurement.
{"formula": "WPd6Cu", "space_group": "P4/mmm", "property": "electric field gradients and quadrupole couplings", "method": {"name": "r²SCAN", "program": "our DFT code", "known_error": "In our tests on 74 crystals, 83 quadrupole couplings of various elements lay typically 10% from the measured ones, and within 25% four times in five, though small ones can be far off."}, "notes": ["The gradients are for atoms at rest. Vzz is the tensor's principal value of largest size. A coupling is the size of eQVzz/h, for the isotope's tabulated quadrupole moment Q (Stone, IAEA, INDC(NDS)-0833, 2021). A site's number counts its element's sites in the structure's order.", "Spin–orbit coupling is left out, which can move the gradients at and beside W. In our tests it moved some heavy elements' by next to nothing, and Bi's in Bi₂Se₃ by over half.", "We haven't compared a gradient at W with measurement, so the known error doesn't cover it."], "caution": "Some of these results are doubtful; see the notes after them.", "values": {"sites": {"W": {"Vzz_1e21_V_per_m2": -0.42, "asymmetry": 0.0}, "Pd1": {"Vzz_1e21_V_per_m2": -8.42, "asymmetry": 0.0, "isotope": "105Pd", "quadrupole_coupling_size_MHz": 134, "highest_NQR_line_MHz": 40.3}, "Pd2": {"Vzz_1e21_V_per_m2": -1.46, "asymmetry": 0.0, "isotope": "105Pd", "quadrupole_coupling_size_MHz": 23.3, "highest_NQR_line_MHz": 7.0}, "Pd3": {"Vzz_1e21_V_per_m2": -6.44, "asymmetry": 0.27, "isotope": "105Pd", "quadrupole_coupling_size_MHz": 103, "highest_NQR_line_MHz": 30.4}, "Cu": {"Vzz_1e21_V_per_m2": 1.06, "asymmetry": 0.0, "Vzz_axis": "along c", "isotope": "63Cu", "quadrupole_coupling_size_MHz": 5.62, "highest_NQR_line_MHz": 2.81}}}, "structure": {"cell": {"a": 3.891, "c": 7.674}, "sites": [["W", "1a", 0, 0, 0], ["Pd", "1c", 0.5, 0.5, 0], ["Pd", "1d", 0.5, 0.5, 0.5], ["Pd", "4i", 0, 0.5, 0.2453], ["Cu", "1b", 0, 0, 0.5]], "relaxed_in": "r²SCAN", "starting_structure": "a calculated one from the Alexandria database"}, "ground_state": {"method": "r²SCAN", "program": "our DFT code", "energy_above_hull_meV_per_atom": 18, "magnetic_order": "none"}, "notes_on_the_results": {"notes": ["By Löwdin's projections, Cu's d orbitals hold 9.79 electrons, and dxy + dx²−y² − (dxz + dyz)/2 − dz² is 0.00, with z along the axis of Vzz. These counts move charge from anions to cations, so they compare only between sites with like neighbours, and to about 0.03 electron. A positive imbalance makes Vzz more positive, but uneven p orbitals, which aren't counted, often outweigh it.", "The gradient at Pd1, Pd2 and Pd3 is what is left of large parts that cancel. In our repeats of gradients over 0.3 × 10²¹ V/m² that passed our other checks, our DFT code's and VASP's sizes differed by over a quarter at 3 of 36 sites of Pd and 12 of 55 of Pt.", "At W, Pd1, Pd2 and Pd3, a coarser mesh of k-points may change the gradient by up to a quarter, or by 0.04 × 10²¹ V/m² where it is small.", "The remaining notes are on the crystal's structure and ground state.", "Another structure of this formula, one built by analogy with a form of TiPd₆Cu, in space group P4/mmm too but with its atoms arranged differently, lies 17 meV per atom below the crystal."]}, "run_times": {"this_property": ["Our DFT code, r²SCAN single point with electric field gradients (8 atoms, 3,388 k-points): 27 s on 16 vCPUs (Intel Xeon).", "Our DFT code, r²SCAN single point with electric field gradients (8 atoms, 1,536 k-points): 33 s on 4 vCPUs (AMD EPYC).", "Our DFT code, r²SCAN single point (8 atoms, 810 k-points): 29 s on 4 vCPUs (AMD EPYC).", "Together these used 11 vCPU-minutes."]}}